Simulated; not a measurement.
{"formula": "Sr2YWO6", "space_group": "P2_1/c", "property": "infrared spectrum", "method": {"name": "PBEsol+U (U = 6.2 eV on W), from the harmonic vibrations at Γ and the Born charges", "program": "dft", "known_error": "In our tests of r²SCAN on 200 measured infrared and Raman lines of 41 crystals, half of the frequencies were within 1.6% and nine in ten within 7%, soft ones worst, but no intensity was compared with a measurement; none of those tests was in PBEsol+U."}, "notes": ["By symmetry, the optical modes are 12Ag + 12Bg, seen in Raman spectra alone; and 17Au + 16Bu, seen in infrared spectra alone.", "The lines are at their harmonic, transverse frequencies. Stability away from Γ wasn't calculated. Only some are described one by one, mostly the strongest. Intensities are areas, averaged over directions and for a mole of the formula as it's written. A relative one has the largest as 100, and is null where symmetry forbids the line. Brackets give the direction of the field that is absorbed. Only the main shares of the kinetic energy are given. A line with no motion named may still stretch bonds.", "The values leave out spin–orbit coupling.", "The remaining notes are on the crystal's structure and ground state.", "The gap in r²SCAN+U may be too narrow, but a U on Mo or W can also open a gap in a crystal that is really a metal.", "The magnetic orders were compared without spin–orbit coupling, which is strong on W, and can change which is lowest.", "r²SCAN+U can choose the wrong magnetic order, or give one to a crystal that really has none.", "A U can give moments to a compound with one d electron that really has none, as it does the metal SrVO₃, and VO₂, whose ions really pair."], "caution": "Some of these results are doubtful; see the notes after them.", "values": {"infrared_active_lines": 33, "strongest_line_cm-1": 546, "its_intensity_km_per_mol": 1415, "total_intensity_km_per_mol": 10806, "highest_polar_longitudinal_frequency_cm-1": 711, "lines": [{"frequency_cm-1": 91, "symmetry": "Au (∥ b)", "relative_intensity": 2, "raman_active": false, "kinetic_energy": "W 46%, Sr 30%, O 16%", "motion": "shifts WO₆ groups"}, {"frequency_cm-1": 197, "symmetry": "Bu (⊥ b)", "relative_intensity": 42, "raman_active": false, "kinetic_energy": "Y 41%, O 31%, Sr 15%"}, {"frequency_cm-1": 228, "symmetry": "Bu (⊥ b)", "relative_intensity": 42, "raman_active": false, "kinetic_energy": "Y 64%, O 24%"}, {"frequency_cm-1": 286, "symmetry": "Au (∥ b)", "relative_intensity": 69, "raman_active": false, "kinetic_energy": "O 78%, W 22%", "motion": "bends WO₆ groups"}, {"frequency_cm-1": 315, "symmetry": "Bu (⊥ b)", "relative_intensity": 58, "raman_active": false, "kinetic_energy": "O 71%, W 19%", "motion": "bends WO₆ groups"}, {"frequency_cm-1": 331, "symmetry": "Bu (⊥ b)", "relative_intensity": 46, "raman_active": false, "kinetic_energy": "O 81%", "motion": "bends WO₆ groups"}, {"frequency_cm-1": 522, "symmetry": "Bu (⊥ b)", "relative_intensity": 88, "raman_active": false, "kinetic_energy": "O 97%", "motion": "stretches W–O antisymmetrically"}, {"frequency_cm-1": 523, "symmetry": "Au (∥ b)", "relative_intensity": 53, "raman_active": false, "kinetic_energy": "O 95%", "motion": "stretches W–O antisymmetrically"}, {"frequency_cm-1": 546, "symmetry": "Bu (⊥ b)", "relative_intensity": 100, "raman_active": false, "kinetic_energy": "O 96%", "motion": "stretches W–O antisymmetrically"}, {"frequency_cm-1": 784, "symmetry": "Ag", "relative_intensity": null, "raman_active": true, "kinetic_energy": "O 100%", "motion": "stretches W–O symmetrically"}], "all_absorbing_lines_cm-1": [91, 93, 98, 98, 112, 123, 123, 139, 142, 185, 197, 207, 223, 226, 228, 238, 239, 243, 249, 286, 297, 298, 315, 331, 354, 359, 422, 513, 514, 522, 523, 545, 546], "their_relative_intensities": [2, 3, 4, 5, 0, 16, 2, 10, 9, 12, 42, 0, 29, 3, 42, 22, 10, 0, 4, 69, 0, 34, 58, 46, 2, 0, 5, 37, 33, 88, 53, 21, 100]}, "structure": {"cell": {"a": 5.788, "b": 5.833, "c": 10.154, "beta": 125.4}, "sites": [["Sr", "4e", 0.2477, 0.038, 0.7524], ["Y", "2a", 0, 0, 0], ["W", "2d", 0.5, 0, 0.5], ["O", "4e", 0.1936, 0.1875, 0.4654], ["O", "4e", 0.2646, 0.7192, 0.4583], ["O", "4e", 0.3391, 0.0189, 0.2639]], "relaxed_in": "r²SCAN+U (U = 3 eV on W)", "starting_structure": "a calculated one from the Alexandria database"}, "ground_state": {"method": "r²SCAN+U", "program": "dft", "energy_above_hull_meV_per_atom": 14, "magnetic_order": "ferromagnetic", "kind_of_order_is_decided_in_this_method": false}, "notes_on_the_results": {"notes": ["Perturbation theory here doesn't take r²SCAN+U with spin, so the crystal was relaxed again in PBEsol+U, with a U of 6.2 eV on W. These results are for that crystal, and the structure that is given is the one from which it began. The new cell is 1.3% smaller, and its gap on the k-mesh is 1.66 eV.", "The second strongest line, at 522 cm⁻¹, is 88% as strong as the strongest, so a small error could make them change places.", "The Born charges, as means over directions and each element's atoms, are 2.52 for Sr, 4.52 for Y, 6.14 for W and −2.61 for O.", "The remaining notes are on the crystal's structure and ground state.", "The lowest calculated mixture of competing phases rests on the fitted energy of W, with which that metal's compounds are usually off by 0.1 eV for each of its atoms, and seldom by over 0.3. Alloys and other metal-rich compounds of W are left out in r²SCAN+U, and one of them might lower the mixture.", "The magnetic order is undecided, since the lowest states are too close to rank with confidence.", "The gap depends on the order: in r²SCAN+U and on the same k-points, another state, with opposed spins and no net moment, has a gap that is 0.26 eV wider."]}, "run_times": {"this_property": ["PBEsol+U single point, 4 runs (20 atoms, spin-polarised): from 18 s (24 k-points, light settings) to 39 s (36 k-points) on 4 vCPUs (Intel Xeon), summing to 1.8 min.", "PBEsol+U single point (20 atoms, 150 k-points, spin-polarised): 34 s on 16 vCPUs (Intel Xeon).", "PBEsol+U search for the lowest filling of the orbitals, 2 runs (20 atoms, 8 k-points, spin-polarised, light settings): 14 s to 2.5 min each on 4 vCPUs (Intel Xeon).", "PBEsol+U relaxation (20 atoms, 36 k-points, spin-polarised, 7 steps): 86 s on 16 vCPUs (AMD EPYC).", "PBEsol+U single point with band energies, 3 runs (20 atoms, 150 k-points, spin-polarised): from 40 s (bands at 25 k-points) to 47 s (bands at 98 k-points) on 16 vCPUs, summing to 2.1 min.", "PBEsol+U DFPT Γ-point phonons, permittivity and Born charges with their ground state (20 atoms, 60 k-points, 144-point k-mesh for the field's response in a reduced basis, spin-polarised): 25 min on 16 vCPUs (AMD EPYC).", "Together these used 8.2 vCPU-hours."]}}